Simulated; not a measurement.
{"formula": "Lu2S3", "space_group": "R-3c", "property": "lattice thermal conductivity", "of": {"temperature_K": 300}, "method": {"name": "the phonons' Boltzmann equation with three-phonon, four-phonon and isotope scattering, and wave-like tunnelling between branches, on forces from r²SCAN", "program": "The DFT code, phono3py 4.13 and FourPhonon 1.3, with our own scripts for the force constants", "known_error": "In our test of r²SCAN near 300 K on 44 crystals that are bonded in three dimensions, it lay typically 13% above single crystals' measured values and 50% above polycrystals', and one in ten was off by a factor of 2."}, "notes": ["The conductivity is a mean over directions, for the perfect lattice as it is at 0 K, whether or not that survives to this temperature.", "The force constants were fitted to the forces in 96 randomly displaced supercells, with Born charges found by perturbation theory with r²SCAN.", "The strongest bonds set the cubic forces' share, which says little of a loosely held atom.", "The carriers' medians are weighted by the heat that each mode carries, and that of the free path needn't be the product of the other two. These medians follow whichever modes still carry the heat, so more scattering can raise them.", "Branches are counted from the lowest at each wavevector.", "The phonons' mesh has 1,089 wavevectors, and a listed mode's share of the heat is that of all its equivalent wavevectors together. The modes nearest Γ also stand for the longer waves that the mesh misses, so their shares, and those of the lowest frequencies, depend on the mesh.", "Tunnelling between branches is in the conductivity, and is left out of the shares of the heat and of the medians.", "Wavevectors q are in the reciprocal axes of the conventional cell.", "The remaining notes are on the crystal's structure and ground state.", "A real form can lie above another if it is made at high pressure or temperature. DFT can also misrank two forms, as r²SCAN puts rutile above anatase, and hcp Co above bcc.", "The gap in r²SCAN is typically 20 to 30% too narrow, by our tests."], "structure": {"cell": {"a": 6.715, "c": 18.195}, "sites": [["Lu", "12c", 0, 0, 0.1512], ["S", "18e", 0.3045, 0, 0.25]], "relaxed_in": "r²SCAN", "starting_structure": "a calculated one from the Materials Project"}, "values": {"conductivity_W_per_m_K": 6.5, "conductivity_by_axis_W_per_m_K": {"a": 6.0, "b": 6.0, "c": 7.7}, "isotopically_pure_conductivity_W_per_m_K": 6.5, "conductivity_in_100_nm_grains_W_per_m_K": 3.2, "conductivity_by_axis_within_one_100_nm_grain_W_per_m_K": {"a": 2.9, "b": 2.9, "c": 3.6}, "frequency_below_which_heat_is_carried_in_100_nm_grains_cm-1": {"50%": 56, "90%": 125}, "percent_of_heat_by_the_lowest_three_branches_in_100_nm_grains": 60, "lattice_thermal_diffusivity_mm2_per_s": 4.0, "isochoric_heat_capacity_MJ_per_m3_K": 1.62, "heat_carriers": {"median_free_path_nm": 120, "median_speed_km_per_s": 2.2, "median_lifetime_ps": 50, "percent_of_heat_capacity_that_carries_half_the_heat": 0.52}, "frequency_below_which_heat_is_carried_cm-1": {"50%": 36, "90%": 97}, "percent_of_heat_by_frequency_cm-1": {"0 to 20": 18, "20 to 40": 40, "40 to 60": 20, "60 to 80": 8, "80 to 100": 6, "100 to 120": 4, "120 to 140": 3, "over 140": 3}, "percent_of_heat_by_branch": {"1": 28, "2": 19, "3": 33, "4": 2, "5": 1, "6": 3, "7 to 30": 14}, "modes_that_carry_the_most_heat": [{"branch": 3, "at": "q = (1/11, 0, 0)", "equivalent_wavevectors": 6, "frequency_cm-1": 23, "speed_km_per_s": 4.4, "lifetime_ps": 190, "percent_of_heat": 8.8}, {"branch": 3, "at": "q = (0, 0, 1/3)", "equivalent_wavevectors": 2, "frequency_cm-1": 26, "speed_km_per_s": 4.2, "lifetime_ps": 290, "percent_of_heat": 5.8}, {"branch": 1, "at": "q = (1/11, 0, 0)", "equivalent_wavevectors": 6, "frequency_cm-1": 11, "speed_km_per_s": 2.2, "lifetime_ps": 320, "percent_of_heat": 3.6}, {"branch": 1, "at": "q = (1/11, 0, 1/3)", "equivalent_wavevectors": 6, "frequency_cm-1": 18, "speed_km_per_s": 2.2, "lifetime_ps": 300, "percent_of_heat": 3.5}, {"branch": 3, "at": "q = (1/11, 0, 1/3)", "equivalent_wavevectors": 6, "frequency_cm-1": 36, "speed_km_per_s": 4.3, "lifetime_ps": 64, "percent_of_heat": 2.9}, {"branch": 1, "at": "q = (0, 1/11, 1/3)", "equivalent_wavevectors": 6, "frequency_cm-1": 18, "speed_km_per_s": 2.2, "lifetime_ps": 230, "percent_of_heat": 2.7}, {"branch": 2, "at": "q = (1/11, 0, 0)", "equivalent_wavevectors": 6, "frequency_cm-1": 13, "speed_km_per_s": 2.5, "lifetime_ps": 160, "percent_of_heat": 2.4}, {"branch": 3, "at": "q = (1/11, 1/11, 0)", "equivalent_wavevectors": 6, "frequency_cm-1": 40, "speed_km_per_s": 4.2, "lifetime_ps": 63, "percent_of_heat": 2.2}], "heat_capacity_weighted_anharmonic_linewidth_percent_of_frequency": 1.7, "cubic_forces_at_classical_thermal_displacements_percent_of_harmonic": 18, "four_phonon_percent_of_heat_carrying_phonons_scattering": 6, "tunnelling_percent_of_conductivity": 2}, "ground_state": {"method": "r²SCAN", "program": "dft", "energy_above_hull_meV_per_atom": 16, "magnetic_order": "none"}, "notes_on_the_results": {"notes": ["The conductivity would be 6% higher without four-phonon scattering, and unchanged in the relaxation-time approximation.", "Our own correction for the longest sound waves, which phono3py's mesh samples poorly, gives 15% of the conductivity.", "The grains' walls are taken to scatter every phonon. The conductivity in grains includes 0.13 W/(m K) of tunnelling, which was calculated again with the walls' scattering added to the modes' widths. The values by axis within one grain include tunnelling.", "By the fitted force constants, the lowest optical mode at Γ is 72 cm⁻¹, moving the atoms mostly along c, with 90% of its kinetic energy on Lu; and the lowest mode of the waves that double the cell, at q = (0, 1/2, 1), is 50 cm⁻¹, with 82% of its kinetic energy on Lu and 18% on S. A mode can be low because its atoms are heavy, so these shares needn't show which atom is held most loosely.", "A separate calculation of its harmonic spectrum, by frozen waves, found no imaginary mode at its own wavevectors.", "The remaining notes are on the crystal's structure and ground state.", "The crystal lies 16 meV per atom above another structure of this formula, one built by analogy with a form of Sc₂S₃, in space group Fddd."]}, "run_times": {"this_property": ["Drawing of randomly displaced supercells: 1 s on 4 vCPUs (Intel Xeon).", "r²SCAN single point, 78 runs: from 17 s (30 atoms, 9 k-points) to 2.3 min (50 atoms, 6 k-points) on 4 vCPUs, summing to 65 min.", "r²SCAN single point, 22 runs: from 10 s (40 atoms, 9 k-points) to 22 s (40 atoms, 12 k-points) on 16 vCPUs, summing to 5.6 min.", "r²SCAN DFPT permittivity and Born charges with their ground state (10 atoms, 50 k-points, further k-points of its own for the field's response): 37 s on 4 vCPUs (Intel Xeon 6975P-C).", "phono3py and FourPhonon, phonon Boltzmann transport with three-phonon scattering and randomly sampled four-phonon processes, after a fit of force constants to given forces (10 atoms, 1,089 three-phonon q-points): 7.4 min on 16 vCPUs (AMD EPYC).", "Together these used 7.8 vCPU-hours."]}}